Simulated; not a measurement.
{"formula": "TaFeSb", "space_group": "F-43m", "property": "large polarons", "method": {"name": "r²SCAN, by Fröhlich's model and Feynman's solution of it, from the band masses, the Born charges and the vibrations at Γ", "program": "dft", "known_error": "In our tests on six simple semiconductors and halides, the electrons' coupling lay within 20% of the value that follows from measurements in five (listed by Devreese, arXiv:cond-mat/0004497) and was half of it in CuCl (whose measured phonon we took from memory), and holes, edges of d or f bands and compounds of Pb, Bi or Po weren't tested."}, "notes": ["Spin–orbit coupling is left out. Where an edge is made of the levels of Ta or Sb, other than s levels, it can change that carrier's mass severalfold, and the other values change with the mass.", "Masses are in electron masses, at the polar phonons' energy from each band edge, and α is the Fröhlich coupling. The model leaves out short-range forces, which can trap a carrier whatever its α."], "caution": "Some of these results are doubtful; see the notes after them.", "values": {"electron_frohlich_coupling": 0.24, "electron_polaron_binding_meV": 10, "electron_polaron_mass_m_e": 0.37, "hole_frohlich_coupling": 0.388, "hole_polaron_binding_meV": 17, "hole_polaron_mass_m_e": 1.1, "mean_longitudinal_polar_phonon_meV": 44}, "structure": {"cell": {"a": 5.914}, "sites": [["Ta", "4a", 0, 0, 0], ["Fe", "4c", 0.25, 0.25, 0.25], ["Sb", "4b", 0.5, 0.5, 0.5]], "relaxed_in": "r²SCAN", "starting_structure": "a calculated one from the Alexandria database"}, "ground_state": {"method": "r²SCAN", "program": "dft", "energy_above_hull_meV_per_atom": 0, "magnetic_order": "none"}, "notes_on_the_results": {"notes": ["ε∞ is 19.40 and ε₀ is 34.2, and 1/ε∞ − 1/ε₀, as a mean over directions, is 0.0223. The longitudinal polar modes that screen most lie at about 45 meV.", "Electrons, at X: the conductivity mass is 0.36, and α uses ⟨√m⟩² = 0.37. Summed over the polar modes, α is 0.24, and with a mean phonon of 44 meV the length √(ħ/2mω) is 15.4 Å. The polaron is bound by 10.5 meV, and its mass is 0.37.", "Holes, at L: the conductivity mass is 0.99, and α uses ⟨√m⟩² = 0.96, over 2 bands. Summed over the polar modes, α is 0.39, and with a mean phonon of 44 meV the length √(ħ/2mω) is 9.5 Å. The polaron is bound by 17.0 meV, and its mass is 1.1.", "With so narrow a calculated gap, ε∞ and a light band's mass can be far off, and the polarons' values with them.", "The remaining notes are on the crystal's structure and ground state.", "Without spin–orbit coupling, a narrow gap in r²SCAN of a compound of Sb, Te, Hg or Tl can be too wide as well as too narrow."]}, "run_times": {"this_property": ["r²SCAN DFPT Γ-point phonons, permittivity and Born charges with their ground state (3 atoms, 7×7×7 k-mesh, further k-points of its own for the field's response): 12 s on 4 vCPUs (AMD EPYC).", "r²SCAN single point with band energies, 2 runs (3 atoms, 6×6×6 k-mesh): 5 s (bands at 56 k-points) and 6 s (bands at 35 k-points) on 4 vCPUs (AMD EPYC).", "Together these used 92 vCPU-seconds."]}}